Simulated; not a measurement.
{"what": "The passage of one Ni atom through monolayer 1T-SnS₂ with two S vacancies, one in each face and as close as they can be.", "series": ["Metals through monolayer 1T-SnS₂ with two S vacancies, one in each face and as close as they can be (the metal changes)", "Ni through openings in monolayer 1T-SnS₂ (the opening changes)", "Ni through sheets with two chalcogen vacancies, one in each face and as close as they can be (the sheet changes)"], "method": "Plane-wave PAW DFT in our DFT code, with a smooth cutoff about 480 eV, Gaussian smearing of 0.01 eV, a dipole correction and a search for lower electronic states at each minimum and top. Structures, and every value that names no other method, are from r²SCAN+rVV10 on Γ alone, at its own lattice constant. The values of HSE06+rVV10, rev-vdW-DF2, RPBE are single points at those structures, and not their own minima or saddles. HSE06's rVV10 has our DFT code's own fitted damping. RPBE has no dispersion. Each value under energies includes the change that r²SCAN+rVV10 gave on a Γ-centred 3×3 k-mesh. The periodic cell is neutral, with one guest, and the sheet free-standing, with no substrate, metal film or field. Energies are static, with no zero-point or thermal terms, and with collinear spin and no spin–orbit coupling.", "search": "The learned potential PET-MAD-S 1.6 proposed the structures: it dropped the atom on up to ten spots of each face (or of one, where they're alike) and put it at 16 random places in the sheet, all within 3.4 Å of the defect's middle, and relaxed 11 ways through, of which 3 had their minima relaxed in DFT. The minima and tops given here were then relaxed in r²SCAN+rVV10, with every atom free and the cell fixed, the tops by a climbing elastic band. The atom was also dropped into the widest channel in r²SCAN+rVV10 itself. The path is the lowest over all those hops, which may be joined through copies by symmetry. Hops that looked far lower than the highest weren't climbed. No path was tried on which the atom stays behind in place of one of the sheet's, so a lower route may exist.", "lab_check": "The barriers are unchecked, as we found no measured one for a metal's passage through a known opening. Against related measurements, mostly on supported sheets or bulk crystals, r²SCAN+rVV10 missed two of our marks. Taking a top under the free atom's energy plus 0.3 eV as passable, it gave 4 of 5 reported outcomes (3 of them inferred with DFT's help), but not the only one that was blocked, Au at bilayer silica. For K on graphene it gave a binding 46% (0.46 eV) stronger, and a height just over 7% lower, than those on graphite, against marks of 25% and 7%. It met our marks on 6 bond lengths in graphene's holes (1.2% off on average; 4 are EXAFS fits of N-doped carbon powders) and on adatoms' sites and magnetism (5 of 6 right, but not Co's site).", "known_errors": "The search can miss a lower path or minimum. A second one, with other random starts and twice the effort, moved 5 of 58 random cases' barriers by over 0.1 eV: one down by 0.4 eV (53%), and four up by 8 to 14%. Another learned potential led DFT to a barrier over 0.1 eV lower in 2 of 27 (by 4 to 5%), and to such a deeper minimum in 1 of 28 (by 7% of its binding). Cells about twice as large moved 10 barriers by 0.05 eV on average (1.5% of their mean, but 45% of the smallest), and their binding energies by up to 7%, though the cases that depend most on the k-mesh weren't among them. In 4 cases VASP, on the same structures, differed by up to 0.02 eV in the barrier (at most 8%) and up to 0.13 eV in the binding energy (29% of that one).", "definitions": "A minimum counts if the guest has pulled none of the sheet's atoms from its place and lies within 4.2 Å of the defect's axis, or else only where no other was found. A landing is the lowest such one that an atom dropped from that side relaxed into, which can lie within the sheet, or at which the proposed paths stopped at over 2.0 Å from the middle on that side, if the way from there has the same top. A barrier is the path's top over that landing, so it leaves out the energy to get away again afterwards. The binding energy is the free atom's and the empty sheet's, less that of the deepest minimum that counts, which needn't lie on the path. A height is over the sheet's middle plane, as that lies about the atom. The solid metal is fcc Ni. An atom is out of its place if it has lost over half of its bonds or, except at a landing, if the guest has taken its site. Such exchanges weren't searched for, and can lie much deeper.", "empty_sheet": {"cell": "Sn16S30", "unstrained_lattice_constant_A": 3.655, "faces_are_alike": true, "widest_straight_channel_radius_to_the_nuclei_A": 2.09, "cell_moment_muB": {"r²SCAN+rVV10": 0.0, "HSE06+rVV10": 0.0, "rev-vdW-DF2": 0.0, "RPBE": 0.0}, "highest_filled_and_lowest_empty_level_from_the_upper_vacuum_eV": {"r²SCAN+rVV10": [-6.17, -5.03], "HSE06+rVV10": [-6.42, -4.85]}, "about": "This is the lowest form that was found from starts near the plain cut. One whose atoms have hopped to other sites could be lower.", "largest_move_as_the_opening_relaxed_A": 0.64}, "free_atom_moment_muB": {"r²SCAN+rVV10": 2.0, "HSE06+rVV10": 2.0, "rev-vdW-DF2": 2.0, "RPBE": 2.0}, "energies": {"barrier_from_above_eV": {"r²SCAN+rVV10": 1.67, "HSE06+rVV10": 1.63, "rev-vdW-DF2": 1.49, "RPBE": 1.49}, "binding_energy_eV": {"r²SCAN+rVV10": 4.94, "HSE06+rVV10": 4.12, "rev-vdW-DF2": 4.91, "RPBE": 4.09}, "top_over_the_free_atom_eV": {"r²SCAN+rVV10": -3.28, "HSE06+rVV10": -2.49, "rev-vdW-DF2": -3.42, "RPBE": -2.61}, "deepest_minimum_over_the_solid_metal_eV": {"r²SCAN+rVV10": -0.1}, "top_over_the_solid_metal_eV": {"r²SCAN+rVV10": 1.57}, "deepest_minimum_over_an_adatom_on_the_perfect_sheet_eV": {"r²SCAN+rVV10": -0.58, "HSE06+rVV10": -0.79, "rev-vdW-DF2": -0.3, "RPBE": -0.29}, "top_over_an_adatom_on_the_perfect_sheet_eV": {"r²SCAN+rVV10": 1.09, "HSE06+rVV10": 0.85, "rev-vdW-DF2": 1.19, "RPBE": 1.19}}, "agreement": {"barrier_from_above": "The 4 functionals span 0.18 eV (11% of r²SCAN+rVV10's value), and agree on the sign.", "binding_energy": "The 4 functionals span 0.85 eV (17% of r²SCAN+rVV10's value), and agree on the sign.", "top_over_the_free_atom": "The 4 functionals span 0.93 eV (28% of r²SCAN+rVV10's value), and agree on the sign."}, "rates": {"about": "log₁₀ of the passages a second of an atom at the upper landing, by Arrhenius's law with an assumed, and not calculated, attempt frequency of 10¹³ per second. It leaves out getting away on the far side, and the atom's leaving by easier ways.", "at_100_C": {"r²SCAN+rVV10": -9.6, "HSE06+rVV10": -9.0, "rev-vdW-DF2": -7.1, "RPBE": -7.1, "spread_in_decades": 2.4}, "at_400_C": {"r²SCAN+rVV10": 0.5, "HSE06+rVV10": 0.8, "rev-vdW-DF2": 1.8, "RPBE": 1.8, "spread_in_decades": 1.3}}, "landing_from_above": {"height_A": 0.68, "nearest_neighbours_A": {"S": [2.25, 2.25], "Sn": [2.44, 2.44, 2.51]}, "guest_hirshfeld_moment_muB": 0.0, "guest_bader_charge_e": 0.08, "sheet_bonds_made": ["S–Sn from 2.97 to 2.44 Å"], "largest_move_of_a_sheet_atom_A": 1.02, "cell_moment_muB": {"r²SCAN+rVV10": 0.0, "HSE06+rVV10": 0.0, "rev-vdW-DF2": 0.0, "RPBE": 0.0}, "highest_filled_and_lowest_empty_level_from_the_upper_vacuum_eV": {"r²SCAN+rVV10": [-6.17, -4.97], "HSE06+rVV10": [-6.39, -4.79]}}, "top_of_the_path": {"height_A": -0.34, "nearest_neighbours_A": {"S": [2.15], "Sn": [2.42, 2.44, 2.49]}, "guest_hirshfeld_moment_muB": 0.0, "guest_bader_charge_e": 0.01, "sheet_bonds_opened": ["S–Sn from 2.63 to 4.26 Å"], "largest_move_of_a_sheet_atom_A": 1.26, "cell_moment_muB": {"r²SCAN+rVV10": 0.0, "HSE06+rVV10": 0.0, "rev-vdW-DF2": 0.0, "RPBE": 0.0}, "highest_filled_and_lowest_empty_level_from_the_upper_vacuum_eV": {"r²SCAN+rVV10": [-5.67, -5.16], "HSE06+rVV10": [-6.3, -4.99]}, "energy_of_bending_the_sheet_alone_eV": 0.82}, "path": {"about": "From above to below, in r²SCAN+rVV10, without the finer mesh. Energies count from the landing from above, and the images' include the smearing's entropy.", "steps": [{"minimum_eV": 0.0, "height_A": 0.68, "nearest_neighbours_A": {"S": [2.25, 2.25], "Sn": [2.44, 2.44, 2.51]}}, {"hop": "climbed", "top_eV": 1.33, "images_height_A": [0.68, 0.76, 0.81, 0.83, 1.29, 1.86, 1.82, 1.75], "images_eV": [0.0, 0.25, 0.95, 1.05, 1.33, 1.02, 0.98, 0.95], "images_cell_moment_muB": [0, 0, 0, 0, 0, 0, 0, 0]}, {"minimum_eV": 0.95, "height_A": 1.75, "nearest_neighbours_A": {"S": [2.06, 2.07], "Sn": [2.51]}}, {"hop": "climbed", "top_eV": 1.17, "images_height_A": [1.75, 1.75, 1.76, 1.54, 1.32, 0.66, 0.58, 0.29], "images_eV": [0.95, 0.95, 0.96, 1.11, 1.17, 0.99, 0.92, 0.84], "images_cell_moment_muB": [0, 0, 0, 0, 0, 0, 0, 0]}, {"minimum_eV": 0.84, "height_A": 0.29, "nearest_neighbours_A": {"S": [2.14, 2.21, 2.27], "Sn": [2.5]}}, {"hop": "climbed", "top_eV": 1.37, "images_height_A": [0.29, 0.37, 0.29, 0.17, -0.17, -0.48], "images_eV": [0.84, 1.14, 1.08, 1.12, 1.37, 1.17], "images_cell_moment_muB": [0, 0, 0, 0, 0, 0], "its_dips_relaxed": [{"minimum_eV": 0.95, "height_A": 0.55, "nearest_neighbours_A": {"S": [2.25, 2.34, 2.37], "Sn": [2.7, 2.81]}}]}, {"minimum_eV": 1.17, "height_A": -0.48, "nearest_neighbours_A": {"S": [2.24, 2.3, 2.32], "Sn": [2.39, 2.53]}}, {"hop": "climbed", "top_eV": 1.73, "images_height_A": [-0.48, -0.05, 0.22, -0.34, -0.78, -0.76, -0.68], "images_eV": [1.17, 1.35, 1.06, 1.73, 1.06, 0.27, 0.0], "images_cell_moment_muB": [0, 0, 0, 0, 0, 0, 0], "its_dips_relaxed": [{"minimum_eV": 0.95, "height_A": 0.55, "nearest_neighbours_A": {"S": [2.25, 2.34, 2.37], "Sn": [2.7, 2.81]}}]}, {"minimum_eV": 0.0, "height_A": -0.68, "nearest_neighbours_A": {"S": [2.25, 2.25], "Sn": [2.44, 2.44, 2.51]}}], "crosses_this_far_from_the_axis_A": 0.9, "higher_paths_tops_eV": [1.98, 2.22]}, "structures": {"about": "Cartesian positions in Å, from r²SCAN+rVV10, of the guest and of 24 of the sheet's atoms about its way.", "cell": [[14.62, 0.0, 0.0], [-7.31, 12.662, 0.0], [0.0, 0.0, 17.0]], "empty": ["Sn -0.93 1.43 -0.62", "Sn -2.73 4.71 -0.12", "S -0.83 3.43 1.08", "S -2.94 2.68 -1.66", "Sn 2.73 -4.71 0.12", "Sn 0.93 -1.43 0.62", "S 2.94 -2.68 1.66", "S 0.83 -3.43 -1.08", "Sn 2.96 1.70 -0.58", "S 4.48 0.63 1.28", "S 2.75 -0.53 -1.54", "Sn 0.91 4.70 -0.26", "S 2.71 3.53 1.17", "S 1.10 2.77 -1.89", "S -0.95 5.84 -1.61", "Sn 4.54 -1.55 -0.04", "S 4.83 2.78 -1.72", "Sn -4.54 1.55 0.04", "S -2.75 0.53 1.54", "S -4.48 -0.63 -1.28", "Sn -0.91 -4.70 0.26", "Sn -2.96 -1.70 0.58", "S -1.10 -2.77 1.89", "S -2.71 -3.53 -1.17"], "landing_from_above": ["Ni -0.89 -0.51 0.63", "Sn -0.79 1.71 -0.38", "Sn -2.73 4.75 -0.03", "S -0.87 3.56 1.33", "S -2.80 2.62 -1.54", "Sn 2.75 -4.74 -0.03", "Sn 1.09 -1.54 -0.38", "S 2.65 -2.53 1.33", "S 0.87 -3.73 -1.54", "Sn 2.67 1.54 0.25", "S 4.73 0.42 1.55", "S 2.90 -0.57 -1.71", "Sn 0.95 4.74 -0.08", "S 2.73 3.89 1.55", "S 0.95 2.80 -1.71", "S -0.93 5.80 -1.50", "Sn 4.58 -1.55 -0.08", "S 4.51 2.60 -1.28", "Sn -4.51 1.55 0.07", "S -2.71 0.38 1.60", "S -4.54 -0.57 -1.41", "Sn -0.91 -4.68 0.07", "Sn -3.03 -1.75 0.21", "S -1.03 -2.53 1.60", "S -2.77 -3.65 -1.41"], "top_of_the_path": ["Ni 0.67 0.78 -0.39", "Sn -1.43 1.00 -1.69", "Sn -2.68 4.76 0.08", "S -1.00 3.75 1.53", "S -3.03 2.90 -1.78", "Sn 2.75 -4.71 0.11", "Sn 0.91 -1.53 0.36", "S 2.81 -2.57 1.57", "S 0.86 -3.52 -1.23", "Sn 2.96 1.55 -0.18", "S 4.62 0.53 1.43", "S 3.01 -0.54 -1.65", "Sn 0.80 4.63 0.10", "S 2.74 3.57 1.43", "S 0.79 2.61 -1.51", "S -0.91 5.83 -1.42", "Sn 4.60 -1.58 -0.09", "S 4.66 2.72 -1.53", "Sn -4.54 1.61 -0.11", "S -2.25 0.64 0.88", "S -4.50 -0.60 -1.42", "Sn -0.91 -4.74 0.18", "Sn -2.89 -1.68 0.36", "S -1.00 -2.69 1.72", "S -2.72 -3.59 -1.27"]}, "run_times": ["relaxation with r²SCAN+rVV10 in our DFT code (3 atoms): 7 s on 8 vCPUs (AMD EPYC).", "starting structures, relaxed by the learned potential PET-MAD-S 1.6 (46 atoms): 40 s on 4 vCPUs (AMD EPYC).", "r²SCAN+rVV10 relaxations in our DFT code, with searches for lower electronic states, 30 runs (46 to 47 atoms): 23 to 486 s each on 16 vCPUs (AMD EPYC, Intel Xeon).", "a search for resting places and paths, by the learned potential PET-MAD-S 1.6 (47 atoms): 819 s on 8 vCPUs (AMD EPYC).", "r²SCAN+rVV10 climbing elastic band in our DFT code, with a search for lower electronic states at its top, 10 runs (47 atoms): 200 to 534 s each on 16 vCPUs (AMD EPYC, Intel Xeon).", "single points in our DFT code, with searches for lower electronic states, by r²SCAN+rVV10, rev-vdW-DF2, RPBE, 4 runs (1 to 47 atoms): 107 to 523 s each on 16 vCPUs (AMD EPYC).", "HSE06+rVV10 single point in our DFT code, started from r²SCAN+rVV10's, with searches for lower electronic states, 4 runs (1 to 47 atoms): 20 to 38 s each on one H200.", "single points in our DFT code, with searches for lower electronic states, by r²SCAN+rVV10 (46 atoms): 26 s on 16 vCPUs (AMD EPYC).", "r²SCAN+rVV10 relaxation of the solid metal in our DFT code (1 atoms): 8 s on 8 vCPUs (AMD EPYC)."]}